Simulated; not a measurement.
{"formula": "ScNiIr2B", "space_group": "P4/mmm", "property": "relaxed structure and formation energy", "method": {"name": "r²SCAN", "program": "our DFT code", "known_error": "On alloys and other crystals with few anions or none in our tests, it missed measured formation enthalpies by 0.05 eV per atom and volumes by 1.5% on average. Its competing phases and elements may have used any of our builds. Put on one zero, their energies agreed within 0.13 meV per atom in nine of ten, but about one magnetic run in fifty ended in another state."}, "notes": ["A learned potential took the relaxation's first steps, and DFT finished it. No distortion of lower symmetry was looked for, except any that an order of spins or orbitals brings, so the crystal may be unstable against one.", "The values with spin–orbit coupling rest on a further run, with no atom moved. All the others leave it out. In our tests on six compounds, our DFT code and VASP differed by 0.01 eV per atom on average in the coupling's effect on the formation energy.", "The hull is built from a list of measured and predicted phases of these elements, in the same method. Most of those were relaxed by a learned potential and then loosely by DFT, which in a few left the potential's cell as it was.", "In our tests the cohesive energies of 22 transition metals missed by 0.4 eV per atom on average, and a compound carries its elements' errors in proportion.", "The states at the Fermi level are averaged over about 0.1 eV.", "Our list of phases has no other structure of this formula, so none was compared."], "structure": {"cell": {"a": 4.111, "c": 3.91}, "sites": [["Sc", "1a", 0, 0, 0], ["Ni", "1c", 0.5, 0.5, 0], ["Ir", "2e", 0, 0.5, 0.5], ["B", "1d", 0.5, 0.5, 0.5]], "relaxed_in": "r²SCAN", "before_relaxation": {"source": "a calculated one from the Alexandria database", "space_group": "P4/mmm", "cell": {"a": 4.142, "c": 3.946}, "sites": [["Sc", "1a", 0, 0, 0], ["Ni", "1c", 0.5, 0.5, 0], ["Ir", "2e", 0, 0.5, 0.5], ["B", "1d", 0.5, 0.5, 0.5]]}}, "values": {"formation_energy_eV_per_atom": -0.681, "energy_above_hull_meV_per_atom": 62, "cohesive_energy_eV_per_atom": 6.51, "band_gap_eV": 0.0, "states_at_fermi_level_per_eV_per_atom": 0.12, "unenhanced_sommerfeld_coefficient_mJ_per_K2_per_mol_of_atoms": 0.27, "density_g_per_cm3": 12.54, "volume_Å3_per_atom": 13.21, "magnetic_order": "none", "formation_energy_with_spin_orbit_eV_per_atom": -0.661, "band_gap_with_spin_orbit_eV": 0.0, "states_at_fermi_level_with_spin_orbit_per_eV_per_atom": 0.11, "dimensions_of_bonding": 3, "is_polar": false, "nearest_neighbours_Å": {"Ni–B": 1.95, "Ir–B": 2.06, "Sc–Ir": 2.84}, "neighbours": {"Sc": "8 Ir at 2.84 Å and 4 Ni at 2.91 Å [cuboctahedron]", "Ni": "2 B at 1.95 Å (180° apart), 8 Ir at 2.84 Å and 4 Sc at 2.91 Å", "Ir": "2 B at 2.06 Å (180° apart), 4 Sc at 2.84 Å, 4 Ni at 2.84 Å and 4 Ir at 2.91 Å", "B": "2 Ni at 1.95 Å and 4 Ir at 2.06 Å [BNi₂Ir₄ octahedron]"}, "shortest_distances_of_other_pairs_Å": {"Sc–Sc": 3.91, "Ni–Ni": 3.91}, "lowest_mixture_of_other_formulas": [{"formula": "Sc3Ni20B6", "space_group": "Fm-3m", "share_of_atoms": 0.29, "formation_energy_eV_per_atom": -0.429, "structure_is_from": "the Materials Project"}, {"formula": "Sc2Ir6B", "space_group": "Fm-3m", "share_of_atoms": 0.27, "formation_energy_eV_per_atom": -0.825, "structure_is_from": "OQMD"}, {"formula": "Sc2Ir5B3", "space_group": "P4/mbm", "share_of_atoms": 0.22, "formation_energy_eV_per_atom": -0.839, "structure_is_from": "our own calculations"}, {"formula": "Sc3Ir5B2", "space_group": "P4/mbm", "share_of_atoms": 0.22, "formation_energy_eV_per_atom": -0.961, "structure_is_from": "the Materials Project"}], "energy_above_that_mixture_meV_per_atom": 62}, "notes_on_the_results": {"notes": ["The formation energy is relative to hcp Sc (ferromagnetic in r²SCAN, unlike the real metal; the moments lower that metal by about 40 meV per Sc atom), ferromagnetic fcc Ni, fcc Ir and α-rhombohedral B.", "No lower state came from starting with parallel or opposed spins.", "It has no gap, as the valence and conduction bands overlap, by at least 0.63 eV.", "With spin–orbit coupling it has no gap, as the valence and conduction bands overlap by at least 0.36 eV. Without it there is none, as they overlap by at least 0.63 eV. The two overlaps come from different k-points, so a change in them needn't all be the coupling's."]}, "run_times": {"relaxation_and_ground_state": ["The learned potential PET-OMat, first guess at the structure, which DFT may not use (5 atoms): 8 s on 4 vCPUs (AMD EPYC).", "Our DFT code, r²SCAN single point, 10 runs: from 6 s (5 atoms, 432 k-points, light settings) to 16 s (10 atoms, 216 k-points, spin-polarised, light settings) on 4 vCPUs (AMD EPYC), summing to 98 s.", "Our DFT code, r²SCAN relaxation (5 atoms, 588 k-points, 5 steps): 11 s on 4 vCPUs (AMD EPYC).", "Our DFT code, r²SCAN single point with band energies, 2 runs (5 atoms, 640 k-points): 7 s (bands at 18 k-points) and 13 s (bands at 307 k-points) on 4 vCPUs (AMD EPYC).", "Our DFT code, r²SCAN single point with band energies (5 atoms, 640 k-points, bands at 943 k-points): 8 s on 16 vCPUs (AMD EPYC).", "Our DFT code, r²SCAN single point with density of states (5 atoms, 250 k-points, 2,000-point k-mesh for the density of states): 14 s on 4 vCPUs (AMD EPYC).", "Our DFT code, r²SCAN+SOC single point with density of states (5 atoms, 250 k-points, 2,000-point k-mesh for the density of states): 8 s on 16 vCPUs (AMD EPYC).", "Our DFT code, r²SCAN+SOC single point with band energies (5 atoms, 250 k-points, bands at 13 k-points): 9 s on 4 vCPUs (AMD EPYC).", "Together these used 15 vCPU-minutes."]}}